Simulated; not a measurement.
{"material": "amorphous La₁O₀.₉₁N₀.₃₉ on monolayer MoTe₂", "family": "amorphous insulators on monolayer channels", "design": {"channel": "MoTe2", "host": "La", "guest": null, "share": 0.3, "nitrogen": 0.3}, "what": "one periodic stack of amorphous La₁O₀.₉₁N₀.₃₉ and monolayer MoTe₂, with two interfaces", "formula": "La54Mo12H8N22O52Te24", "method": "A stack is periodic, with one perfect trigonal prismatic sheet of 12 formula units between the two faces of a film of the insulator. The film was melted and quenched alone by the learned potential PET-MAD, with every mass set to 25 u, and four hydrogens on each face, which extra anions balance (two H₂O in an oxide). Restraints kept it within 21 Å, the anions apart, and each hydrogen on an anion near its face. That potential, with D3's dispersion, laid the sheet on the film and set the stack's height. Then r²SCAN+rVV10 relaxed its atoms for up to about eight steps at Γ, and r²SCAN at one other k-point lined up the sheet and the film's middle by the potentials at their atoms. The insulator's edges are medians over 6 cells of the glass alone, which PET-MAD quenched and r²SCAN relaxed. They are from PBE0 with 1/ε∞ of exact exchange, in one snapshot of PET-MAD's zero-point and 300 K vibrations. The sheet is cut from the 2H crystal, as r²SCAN+rVV10 relaxes that. Its edges are the free sheet's in HSE06, each moved as spin–orbit coupling moves r²SCAN's. The code is our DFT code, but for the crystal, the spin–orbit shifts and the glass's ε∞, which are VASP's.", "check_against_measurements": {"summary": "This method failed its check, against 20 barriers for holes by photoemission on MoS₂ and WS₂ of one or more layers. A change of insulator was 1.31 eV off (root mean square), where 0.5 was allowed and predicting no change gives 1.28. The values were 1.0 eV off, and the worst, one each of TiO₂ and ZnO, 2.5 eV. Three changes of channel on silica were 0.95 eV off, against 0.57. Six conduction edges by internal photoemission were from 0.4 eV too low to 1.4 eV too high. These figures are from before hydrogen was tethered to the anions in the melt. The channel's gap, which the barrier for electrons subtracts, is unchecked, as are the density, the permittivity and the bonds.", "properties": {}}, "caveats": ["The barriers rest on the dipoles of the film's faces, which the potential and the assumed amount of hydrogen set, and the standard errors leave that out. The potential feels no long-range field, and nothing keeps a film unpolarised. So a stack's barriers are for the film's middle, between faces whose own can differ by 2 eV. An insulator that is grown on a sheet may meet it quite differently, and its screening of the sheet's gap isn't included.", "A stack has a gap if r²SCAN gives it over 0.3 eV at its one k-point. The others are averaged in, and the mean is unsound if they are the majority.", "By our own rule, a cell is partly crystallised if its cations' strongest Bragg peak is over half a perfect crystal's. Glassy ones have 0.15 to 0.4 of it, and some lie between.", "The hybrid's gaps of these glasses can miss those of real films by about 2 eV either way. Silica's is 9.9 eV against a measured 8.9 (Afanas'ev and Stesmans, 2000).", "The quick quench leaves defects in some films, such as molecules of water, or silicon with under four anions."], "this_stack": {"electron_barrier_ev": null, "hole_barrier_ev": null, "r2scan_gap_at_one_k_point_ev": 0.063}, "mean_of_all_stacks": {"electron_barrier_ev": null, "hole_barrier_ev": null, "percent_with_a_gap": 0.0}, "partly_crystallised": false, "strongest_bragg_peak_of_the_cations": 0.319, "closest_pair_across_without_hydrogen": {"atoms": "Te–O", "angstrom": 3.1}, "hydrogens_on_no_anion": 0, "oxygens_with_two_or_more_hydrogens": 0, "quench_ps": 15.3, "structure_from_learned_potential": {"lattice_angstrom": [[12.271, 0.0, 0.0], [-6.135, 10.627, 0.0], [0.0, 0.0, 27.391]], "sites_fractional": [["Mo", 0.2019, 0.6847, 0.0528], ["Te", 0.869, 0.3504, 0.9873], ["Te", 0.8701, 0.3509, 0.1182], ["Mo", 0.3747, 0.0179, 0.0522], ["Te", 0.0352, 0.6822, 0.9861], ["Te", 0.0359, 0.686, 0.118], ["Mo", 0.2046, 0.1863, 0.0515], ["Te", 0.8687, 0.8509, 0.9874], ["Te", 0.8719, 0.852, 0.1178], ["Mo", 0.3714, 0.5159, 0.0531], ["Te", 0.0348, 0.182, 0.9865], ["Te", 0.037, 0.186, 0.1164], ["Mo", 0.5376, 0.8512, 0.0536], ["Te", 0.204, 0.518, 0.9876], ["Te", 0.2043, 0.5177, 0.1169], ["Mo", 0.5359, 0.3501, 0.0542], ["Te", 0.2057, 0.0174, 0.9863], ["Te", 0.2059, 0.0164, 0.1142], ["Mo", 0.705, 0.6828, 0.0543], ["Te", 0.3719, 0.3512, 0.9865], ["Te", 0.3682, 0.3492, 0.119], ["Mo", 0.8679, 0.0175, 0.0528], ["Te", 0.5403, 0.6835, 0.9892], ["Te", 0.5366, 0.6833, 0.119], ["Mo", 0.7031, 0.1826, 0.0535], ["Te", 0.3702, 0.8495, 0.9878], ["Te", 0.3705, 0.8507, 0.1186], ["Mo", 0.8704, 0.5179, 0.0535], ["Te", 0.5386, 0.1857, 0.9879], ["Te", 0.537, 0.1834, 0.1192], ["Mo", 0.0357, 0.8491, 0.0514], ["Te", 0.7028, 0.5154, 0.9891], ["Te", 0.7031, 0.516, 0.1203], ["Mo", 0.0363, 0.3508, 0.052], ["Te", 0.7018, 0.0164, 0.9867], ["Te", 0.7035, 0.0169, 0.1196], ["O", 0.4895, 0.582, 0.6086], ["La", 0.7275, 0.6603, 0.7455], ["O", 0.7783, 0.5133, 0.7955], ["La", 0.12, 0.3952, 0.5087], ["N", 0.2294, 0.4392, 0.2787], ["O", 0.9227, 0.0658, 0.5152], ["La", 0.9242, 0.4251, 0.8407], ["N", 0.7176, 0.37, 0.3916], ["La", 0.0948, 0.6997, 0.5168], ["La", 0.9545, 0.9032, 0.3478], ["N", 0.01, 0.179, 0.2483], ["La", 0.9689, 0.7922, 0.6422], ["La", 0.6321, 0.8096, 0.6284], ["O", 0.0572, 0.6755, 0.663], ["La", 0.8455, 0.8416, 0.5082], ["O", 0.2953, 0.8541, 0.4693], ["La", 0.9472, 0.1227, 0.845], ["La", 0.0641, 0.002, 0.7577], ["O", 0.9899, 0.1506, 0.761], ["La", 0.5305, 0.9709, 0.3438], ["O", 0.7914, 0.4424, 0.6021], ["O", 0.7497, 0.67, 0.8866], ["O", 0.4482, 0.705, 0.4618], ["La", 0.3054, 0.8214, 0.8562], ["La", 0.9509, 0.4367, 0.416], ["O", 0.4724, 0.8716, 0.5993], ["La", 0.428, 0.6997, 0.7599], ["O", 0.6119, 0.8031, 0.7134], ["O", 0.9565, 0.4411, 0.7505], ["O", 0.6507, 0.8291, 0.5381], ["O", 0.3397, 0.9781, 0.6577], ["O", 0.4315, 0.0759, 0.374], ["La", 0.3955, 0.9906, 0.7458], ["O", 0.2758, 0.1497, 0.2299], ["N", 0.2806, 0.4741, 0.7827], ["La", 0.6815, 0.6241, 0.2886], ["N", 0.4458, 0.7516, 0.3509], ["O", 0.2183, 0.2047, 0.5925], ["La", 0.3779, 0.2605, 0.5349], ["La", 0.2852, 0.695, 0.4111], ["O", 0.7538, 0.7012, 0.648], ["La", 0.2707, 0.0082, 0.4313], ["N", 0.6038, 0.5712, 0.3676], ["La", 0.2718, 0.7479, 0.6442], ["N", 0.858, 0.8837, 0.4237], ["N", 0.0124, 0.2962, 0.5881], ["La", 0.291, 0.4529, 0.8632], ["N", 0.5169, 0.9132, 0.8015], ["O", 0.4998, 0.5808, 0.2494], ["N", 0.1413, 0.5906, 0.5702], ["O", 0.3964, 0.3409, 0.8471], ["La", 0.0757, 0.6862, 0.755], ["N", 0.09, 0.6409, 0.8437], ["N", 0.5695, 0.6126, 0.8063], ["N", 0.2913, 0.1381, 0.7518], ["N", 0.5991, 0.1217, 0.5324], ["O", 0.5648, 0.3777, 0.2916], ["La", 0.125, 0.2803, 0.3403], ["La", 0.4062, 0.374, 0.7567], ["La", 0.0601, 0.6906, 0.2999], ["O", 0.1846, 0.5154, 0.6691], ["La", 0.7248, 0.3333, 0.3056], ["O", 0.6895, 0.1306, 0.2969], ["La", 0.4862, 0.3478, 0.3792], ["La", 0.0064, 0.0999, 0.6034], ["La", 0.6155, 0.1743, 0.4448], ["O", 0.8359, 0.2804, 0.4793], ["O", 0.4218, 0.2096, 0.4549], ["O", 0.2688, 0.3318, 0.6878], ["O", 0.0026, 0.8205, 0.5542], ["La", 0.7119, 0.0139, 0.7531], ["La", 0.869, 0.0895, 0.4299], ["N", 0.606, 0.4465, 0.7122], ["O", 0.7907, 0.9214, 0.8103], ["O", 0.0777, 0.9147, 0.271], ["O", 0.4028, 0.6847, 0.88], ["N", 0.6391, 0.9999, 0.4225], ["N", 0.2912, 0.7665, 0.7291], ["O", 0.7691, 0.8452, 0.2987], ["O", 0.3514, 0.8895, 0.2819], ["O", 0.0453, 0.3087, 0.417], ["La", 0.2702, 0.4302, 0.6165], ["O", 0.686, 0.6564, 0.4703], ["O", 0.1532, 0.9099, 0.3669], ["La", 0.289, 0.1477, 0.6637], ["La", 0.3733, 0.6562, 0.2746], ["La", 0.6322, 0.4547, 0.8554], ["O", 0.7879, 0.0224, 0.6218], ["O", 0.0654, 0.0058, 0.6661], ["La", 0.0647, 0.3914, 0.2277], ["O", 0.2225, 0.9044, 0.8017], ["La", 0.8029, 0.1455, 0.5517], ["La", 0.1063, 0.3669, 0.7355], ["O", 0.9539, 0.7838, 0.7341], ["La", 0.6415, 0.7747, 0.8585], ["La", 0.8123, 0.0452, 0.2759], ["N", 0.3102, 0.4096, 0.5235], ["N", 0.2921, 0.2385, 0.3364], ["La", 0.0738, 0.0431, 0.214], ["La", 0.6116, 0.7578, 0.4033], ["La", 0.7406, 0.4033, 0.525], ["La", 0.6166, 0.4807, 0.629], ["N", 0.1863, 0.6559, 0.2268], ["La", 0.501, 0.8883, 0.5127], ["O", 0.789, 0.1831, 0.8143], ["O", 0.9299, 0.0889, 0.348], ["La", 0.3736, 0.3601, 0.2552], ["La", 0.9937, 0.4664, 0.6285], ["La", 0.2861, 0.05, 0.3023], ["O", 0.8787, 0.6782, 0.3333], ["O", 0.6144, 0.123, 0.7055], ["O", 0.1286, 0.561, 0.4631], ["La", 0.5092, 0.5927, 0.5193], ["O", 0.7326, 0.3489, 0.8839], ["O", 0.3996, 0.0222, 0.8843], ["La", 0.7059, 0.3364, 0.7432], ["O", 0.8971, 0.5612, 0.4774], ["O", 0.5518, 0.232, 0.8043], ["N", 0.9258, 0.4685, 0.2652], ["N", 0.0638, 0.3442, 0.8684], ["O", 0.0995, 0.5997, 0.3619], ["O", 0.5773, 0.4384, 0.5374], ["La", 0.6124, 0.1358, 0.8611], ["La", 0.3019, 0.119, 0.8433], ["La", 0.536, 0.0906, 0.6228], ["La", 0.7861, 0.6023, 0.4117], ["O", 0.0952, 0.066, 0.8413], ["O", 0.4746, 0.2457, 0.6131], ["H", 0.1073, 0.628, 0.2061], ["H", 0.3268, 0.8696, 0.2482], ["H", 0.2526, 0.718, 0.2028], ["H", 0.891, 0.4797, 0.2323], ["H", 0.8284, 0.7045, 0.9036], ["H", 0.0492, 0.3469, 0.9053], ["H", 0.0445, 0.6856, 0.8578], ["H", 0.3972, 0.6894, 0.9151]]}, "structure_after_r2scan": {"lattice_angstrom": [[12.271, 0.0, 0.0], [-6.135, 10.627, 0.0], [0.0, 0.0, 27.391]], "sites_fractional": [["Mo", 0.213, 0.6927, 0.048], ["Te", 0.8812, 0.3604, 0.9802], ["Te", 0.88, 0.3597, 0.113], ["Mo", 0.3828, 0.0258, 0.0471], ["Te", 0.0463, 0.692, 0.9813], ["Te", 0.0453, 0.6935, 0.1122], ["Mo", 0.2148, 0.1922, 0.047], ["Te", 0.8789, 0.8591, 0.9814], ["Te", 0.881, 0.8598, 0.113], ["Mo", 0.3825, 0.5263, 0.0484], ["Te", 0.0467, 0.192, 0.9811], ["Te", 0.0479, 0.1958, 0.1105], ["Mo", 0.5469, 0.8572, 0.0475], ["Te", 0.2147, 0.5267, 0.9829], ["Te", 0.214, 0.5254, 0.1126], ["Mo", 0.5473, 0.3571, 0.0491], ["Te", 0.2153, 0.0259, 0.981], ["Te", 0.2152, 0.0239, 0.111], ["Mo", 0.7151, 0.692, 0.0486], ["Te", 0.3824, 0.3596, 0.9828], ["Te", 0.3797, 0.3581, 0.1138], ["Mo", 0.8798, 0.0253, 0.0474], ["Te", 0.5505, 0.691, 0.9831], ["Te", 0.5481, 0.6928, 0.1141], ["Mo", 0.7155, 0.1949, 0.0471], ["Te", 0.3797, 0.8577, 0.9822], ["Te", 0.3815, 0.8589, 0.113], ["Mo", 0.8798, 0.5243, 0.0473], ["Te", 0.5474, 0.1932, 0.982], ["Te", 0.5482, 0.1907, 0.1138], ["Mo", 0.0458, 0.8597, 0.0465], ["Te", 0.712, 0.5234, 0.9832], ["Te", 0.7145, 0.5246, 0.1142], ["Mo", 0.0454, 0.36, 0.0467], ["Te", 0.7135, 0.0257, 0.9814], ["Te", 0.7134, 0.0259, 0.1127], ["O", 0.4924, 0.5806, 0.6054], ["La", 0.7242, 0.6781, 0.7412], ["O", 0.8006, 0.5176, 0.799], ["La", 0.106, 0.3398, 0.5053], ["N", 0.2221, 0.4409, 0.2785], ["O", 0.9424, 0.0897, 0.5154], ["La", 0.9163, 0.4169, 0.8407], ["N", 0.7099, 0.358, 0.3933], ["La", 0.0858, 0.6969, 0.5167], ["La", 0.9467, 0.8979, 0.3483], ["N", 0.997, 0.1799, 0.2455], ["La", 0.974, 0.7855, 0.6409], ["La", 0.6312, 0.8096, 0.6272], ["O", 0.0535, 0.6725, 0.6779], ["La", 0.8544, 0.8571, 0.5094], ["O", 0.2919, 0.8394, 0.4668], ["La", 0.9474, 0.1286, 0.8441], ["La", 0.0563, 0.9951, 0.7604], ["O", 0.9859, 0.1506, 0.7586], ["La", 0.5134, 0.9581, 0.3465], ["O", 0.7839, 0.4257, 0.6124], ["O", 0.7576, 0.6784, 0.8884], ["O", 0.4568, 0.7055, 0.4678], ["La", 0.3015, 0.8151, 0.8482], ["La", 0.9429, 0.4269, 0.4223], ["O", 0.469, 0.8658, 0.6035], ["La", 0.4259, 0.6977, 0.761], ["O", 0.6113, 0.7978, 0.7128], ["O", 0.9554, 0.4364, 0.7467], ["O", 0.6772, 0.8788, 0.5405], ["O", 0.3452, 0.9801, 0.6644], ["O", 0.4215, 0.0757, 0.3705], ["La", 0.4008, 0.0044, 0.7492], ["O", 0.2721, 0.1536, 0.2249], ["N", 0.2856, 0.4709, 0.7839], ["La", 0.6712, 0.6153, 0.2953], ["N", 0.431, 0.7378, 0.3557], ["O", 0.2102, 0.1997, 0.5933], ["La", 0.3771, 0.2484, 0.5358], ["La", 0.2785, 0.6611, 0.4202], ["O", 0.7584, 0.705, 0.6449], ["La", 0.2595, 0.9901, 0.4281], ["N", 0.5947, 0.5595, 0.3736], ["La", 0.2693, 0.7504, 0.6522], ["N", 0.8679, 0.8954, 0.4253], ["N", 0.0274, 0.3092, 0.5932], ["La", 0.2984, 0.4512, 0.8629], ["N", 0.5397, 0.9205, 0.804], ["O", 0.4953, 0.5795, 0.2506], ["N", 0.1247, 0.6396, 0.586], ["O", 0.4041, 0.3421, 0.8484], ["La", 0.0533, 0.6818, 0.7621], ["N", 0.0904, 0.6295, 0.8531], ["N", 0.5711, 0.6176, 0.8078], ["N", 0.2947, 0.1358, 0.7529], ["N", 0.5951, 0.117, 0.5364], ["O", 0.556, 0.3727, 0.2933], ["La", 0.1154, 0.2729, 0.3377], ["La", 0.4107, 0.3681, 0.7569], ["La", 0.0601, 0.6875, 0.3085], ["O", 0.2037, 0.5291, 0.6708], ["La", 0.7143, 0.3222, 0.3086], ["O", 0.6773, 0.1171, 0.2981], ["La", 0.4699, 0.3312, 0.3803], ["La", 0.0006, 0.1091, 0.6121], ["La", 0.6056, 0.1668, 0.4466], ["O", 0.8285, 0.2612, 0.4804], ["O", 0.4038, 0.1895, 0.4555], ["O", 0.2723, 0.3296, 0.688], ["O", 0.0011, 0.8225, 0.5528], ["La", 0.724, 0.0178, 0.7482], ["La", 0.859, 0.0872, 0.4283], ["N", 0.6124, 0.4562, 0.7144], ["O", 0.8037, 0.9139, 0.8034], ["O", 0.0639, 0.9245, 0.2687], ["O", 0.4042, 0.6828, 0.8751], ["N", 0.6275, 0.9957, 0.4228], ["N", 0.2877, 0.7718, 0.7452], ["O", 0.7406, 0.8318, 0.3103], ["O", 0.3382, 0.8771, 0.2825], ["O", 0.0417, 0.2978, 0.4157], ["La", 0.2704, 0.4272, 0.6165], ["O", 0.6936, 0.6711, 0.4735], ["O", 0.146, 0.8967, 0.361], ["La", 0.2826, 0.1418, 0.6636], ["La", 0.3688, 0.6558, 0.2777], ["La", 0.6404, 0.4612, 0.8527], ["O", 0.7751, 0.0302, 0.6327], ["O", 0.0605, 0.9983, 0.667], ["La", 0.059, 0.3948, 0.2284], ["O", 0.195, 0.9003, 0.8057], ["La", 0.7883, 0.1213, 0.5532], ["La", 0.1118, 0.3694, 0.7361], ["O", 0.9427, 0.7838, 0.7346], ["La", 0.6467, 0.784, 0.8552], ["La", 0.7992, 0.0341, 0.2778], ["N", 0.3136, 0.3961, 0.5193], ["N", 0.2812, 0.2303, 0.333], ["La", 0.0683, 0.053, 0.2113], ["La", 0.6118, 0.7576, 0.4039], ["La", 0.7414, 0.3833, 0.5327], ["La", 0.616, 0.4772, 0.6304], ["N", 0.178, 0.6638, 0.2268], ["La", 0.4901, 0.8837, 0.5153], ["O", 0.7946, 0.1872, 0.8133], ["O", 0.9189, 0.0847, 0.3463], ["La", 0.3702, 0.3596, 0.2557], ["La", 0.9942, 0.4721, 0.6366], ["La", 0.2771, 0.0448, 0.2979], ["O", 0.8721, 0.6735, 0.3379], ["O", 0.615, 0.1252, 0.709], ["O", 0.1169, 0.5274, 0.4751], ["La", 0.509, 0.5795, 0.5185], ["O", 0.7314, 0.3478, 0.8868], ["O", 0.3982, 0.0149, 0.88], ["La", 0.7146, 0.3434, 0.7405], ["O", 0.8851, 0.5421, 0.4818], ["O", 0.5591, 0.2387, 0.8029], ["N", 0.9215, 0.4603, 0.2714], ["N", 0.0613, 0.338, 0.8723], ["O", 0.0923, 0.597, 0.3717], ["O", 0.5818, 0.427, 0.5358], ["La", 0.6117, 0.1301, 0.8576], ["La", 0.2985, 0.1174, 0.8456], ["La", 0.5404, 0.0892, 0.6265], ["La", 0.7754, 0.5895, 0.417], ["O", 0.0988, 0.0787, 0.8424], ["O", 0.4723, 0.2415, 0.6159], ["H", 0.0924, 0.6331, 0.2104], ["H", 0.2947, 0.8398, 0.2519], ["H", 0.2365, 0.7101, 0.1979], ["H", 0.8861, 0.4734, 0.2387], ["H", 0.8472, 0.7181, 0.8834], ["H", 0.0848, 0.4134, 0.8952], ["H", 0.046, 0.6741, 0.8687], ["H", 0.3913, 0.6971, 0.9088]]}, "definitions": "The barrier for holes is the channel's valence edge less the insulator's, and that for electrons is the insulator's conduction edge less the channel's. By our own rule, the glass's valence edge passes over one filled level for every 20 anions, which in oxides usually puts it 0.2 to 0.7 eV under the highest, and with nitrogen can put it further. Its conduction edge passes over up to as many empty levels that are spread over fewer than ten atoms.", "notes_on_the_results": {"why_null": "Most of this design's stacks have no gap, so charge can cross their interfaces and pin the line-up. The mean barriers are left null, as are those of each stack with no gap."}, "run_times": ["r²SCAN and HSE06 on the channel in our DFT code, 2 runs (3 to 12 atoms): 17 to 235 s each on 16 vCPUs (AMD EPYC, Intel Xeon).", "melt, quench and vibrations of the glass with PET-MAD, 6 runs (92 atoms): 809 to 1,671 s each on 4 vCPUs (AMD EPYC, Intel Xeon).", "r²SCAN relaxation of the glass in our DFT code, 6 runs (92 atoms): 412 to 1,314 s each on 16 vCPUs (AMD EPYC).", "levels of the glass in our DFT code, once with HSE06 and twice with dielectric-dependent PBE0, 6 runs (92 atoms): 327 to 481 s each on 16 vCPUs (AMD EPYC).", "melt and quench of the film with PET-MAD, 16 runs (136 atoms): 1,942 to 4,006 s each on 4 vCPUs (AMD EPYC).", "relaxation of the sheet on the film with PET-MAD and D3, 16 runs (172 atoms): 446 to 1,077 s each on 4 vCPUs (AMD EPYC).", "r²SCAN+rVV10 relaxation of the stack in our DFT code, 16 runs (172 atoms): 159 to 588 s each on 16 vCPUs (AMD EPYC, Intel Xeon)."]}